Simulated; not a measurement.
{"series": "Rh(cod)(Cp)* + O* → Rh(cyclo[CCH2CH2CHCHCH2CH2CH])(Cp)* + OH* (cod is 1,5-cyclooctadiene, C8H12) (Cp is cyclopentadienyl, C5H5) on Rh(211)", "what_changes": "the layer that covers the face", "about": "These values are gathered from the members' own records, and the series may have further members that aren't given here. A pair of members is compared in the methods that have both. The methods disagree on it if two put it in opposite orders, each by more than any stated margin, and it's otherwise too close to tell if one is within that margin. Signs are counted likewise. A percentage is null where the mean size is within the margin. Agreement between methods doesn't show that they're right.", "quantities": [{"quantity": "the top above the reactants, in eV", "methods_and_checks": ["Plane-wave PAW DFT. rev-vdW-DF2 made the structures and vibrations, from starts that learned potentials proposed, and r²SCAN+rVV10, optB88-vdW and RPBE are single points on those structures. optB88-vdW is close kin to rev-vdW-DF2, so their agreement shows little. RPBE has no dispersion, so it binds large fragments too weakly, to the slab and to each other. A star marks what is adsorbed. Energies are electronic, with no zero-point energy unless they say so. PET-MAD ran with D3 dispersion. A covered cell keeps its whole layer, and no barrier to getting through that is counted. Against 15 barriers of small molecules on Ru, Rh, Ir and NiAl, derived from measurements (three are those of functionals that match molecular beams, one of them RPBE), the mean absolute error was 0.41 eV (46% of the mean size) in rev-vdW-DF2, 0.50 (55%) in r²SCAN+rVV10, 0.35 (39%) in optB88-vdW and 0.16 (18%) in RPBE. On average rev-vdW-DF2 put the 7 from the gas 0.56 eV (77%) too low, the 5 splittings on the surface 0.29 eV (31%) too low and the 3 recombinations 0.28 eV (22%) too high. In rev-vdW-DF2, 29 differences between them of over 0.2 eV (0.87 on average) were 58% off, and 86% had the right sign. So rev-vdW-DF2 missed our pass mark (0.2 eV and 25%, with differences under 50% off and 85% right in sign). RPBE met it. Trends between faces are barely tested. No measured case had a halogen, a precursor or a large ligand, or was on Mo or a silicide. That check is of clean faces. Among spectators only two values were checked, water's binding among O on Ru and CO's barrier to burning among O on Rh (with 0.44 of a layer, against the measured 0.5), and the mean absolute error was 0.18 eV (20% of the mean size) in rev-vdW-DF2, 0.33 (37%) in r²SCAN+rVV10, 0.18 (21%) in optB88-vdW and 0.27 (30%) in RPBE. These are too few for a pass."], "members": [{"member": "none", "rev-vdW-DF2": 0.64, "r²SCAN+rVV10": 0.66, "optB88-vdW": 0.73, "RPBE": 0.9}, {"member": "O*, 14 in the cell, or 7.9 a nm²", "note": "Its own record lists doubts. ", "rev-vdW-DF2": 1.49, "optB88-vdW": 1.23}]}]}